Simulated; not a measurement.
{"kind": "a ferroelectric domain wall in a random alloy", "material": "Al₀.₆₆₇Yb₀.₃₃₃N", "phase": "wurtzite (P6₃mc), whose non-polar parent has flat hexagonal layers. That phase is assumed, and needn't be the stable one, nor switch in practice", "condition": "on its own relaxed lattice", "wall": "180° wall on (11-20), the armchair inversion boundary", "method": "Plane-wave PAW DFT at 0 K, with no applied field and no zero-point energy, in the DFT code, whose builds are named with the runs below. The main method is r²SCAN+rVV10, on whose forces the structures were relaxed. The periodic cell has 240 sites and two walls, and is 25 Å long. It holds one random arrangement (number 1), with the guests spread evenly over the planes, and its lattice is the single domain's, relaxed in the host's shape. The wall's energy is the mean of four walls, from two cells in which the domains have changed places, so that the alloy's local preference for either domain cancels. One wall was then put at four places, 1.7 Å apart, which climbing elastic bands join, with the wall held flat, so that all the rows of atoms in one plane reverse together. A wall that moves row by row meets lower barriers. The learned potential PET-MAD proposed starts and steps. It relaxed 6 shaken copies of each single domain, 11 of each place of the wall and several starting paths for each band, and DFT tried the lowest. A copy of a single domain in which a row had reversed wasn't counted, though in a rich alloy one can be lower. The values in r²SCAN, PBEsol, LDA and HSE06 are single points on the main method's structures, stretched as each one's lattice of the pure host is, which tend to agree better than separate relaxations would. In a rich alloy the pure host's stretch leaves the other methods under stress. The DFT code's energies are on a shifted 2×2×1 k-mesh, at a cutoff of 540 eV (510 in HSE06). Its search for lower electronic states was on for each of those points, which were closed shells, without spin. Yb's 4f shell is held in the core, as in a 3+ ion.", "numerical_checks": "One arrangement in a small cell is only a sample. Along one series of AlScN the wall's energy strayed from a smooth trend by up to about 20%. Barriers hold only for the cell that is named, since in AlN eight lone defects' effects on one changed by 100% of their mean size, on average, in a cell of twice the area.", "series": ["The 180° wall on (11-20), the armchair inversion boundary, in AlN alloyed with Yb, in arrangement 1, changing the share of its Al that is replaced", "The 180° wall on (11-20), the armchair inversion boundary, in AlN with about 33% of its Al replaced, in arrangement 1, changing the guests"], "lab_check": "No measured barrier or binding energy was found, nor any directly measured wall energy, so those are unchecked. The main method met five of six marks on walls' structure and gap, which were set beforehand. At GaN's (10-10) wall one domain's Ga layers lie 7.5 pm along c from the other's N layers, against a measured 8 ± 1 (7% less), and the wall expands by 4.7 pm, against 0 ± 4, which is the miss (1.7% of the planes' spacing; Labat et al., doi:10.1021/acsnano.5b03857). That plane is lower than (11-20), as is seen. The gap there is unchanged within 0.4%, where luminescence suggests a fall of 0.55% (arXiv:1607.04036). That met its mark only barely, so small changes of a gap shouldn't be trusted. In GaN with 31% Sc, the steps between facing columns are 2% larger for the metals, and 15% smaller for N, than those imaged in a film that its authors modelled at that share (arXiv:2312.08645).", "doubts": ["Some of these results are doubtful; see the notes after them."], "wall_energy_mJ_per_m2": {"r²SCAN+rVV10": 229, "r²SCAN": 221, "PBEsol": 214, "LDA": 224, "HSE06": 220}, "mean_barrier_of_the_three_steps_in_both_directions_mJ_per_m2": {"r²SCAN+rVV10": 166, "r²SCAN": 166, "PBEsol": 150, "LDA": 157, "HSE06": 167}, "agreement": "The methods agree on the sign of the wall's energy, and span 7% of the largest value. The methods agree on the sign of the mean barrier to one step of the wall, and span 10% of the largest value.", "frame": "The wall lies in the xy plane, with the domain A above it and B below, and a step moves it upwards, so that B grows. From the non-polar parent, A's cations are shifted against its anions towards +x, and B's towards −x, and at a 90° wall both towards +z as well. A row is a line of atoms along x.", "steps": [{"band": 1, "cations_in_the_rows_that_reverse": {"Al": 6, "Yb": 2}, "barrier_upwards_and_downwards_eV": {"r²SCAN+rVV10": [1.126, 1.456], "r²SCAN": [1.132, 1.454], "PBEsol": [1.038, 1.287], "LDA": [1.048, 1.313], "HSE06": [1.144, 1.468]}}, {"band": 2, "cations_in_the_rows_that_reverse": {"Yb": 3, "Al": 5}, "barrier_upwards_and_downwards_eV": {"r²SCAN+rVV10": [1.29, 0.9], "r²SCAN": [1.277, 0.889], "PBEsol": [1.17, 0.848], "LDA": [1.227, 0.884], "HSE06": [1.278, 0.874]}}, {"band": 3, "cations_in_the_rows_that_reverse": {"Al": 5, "Yb": 3}, "barrier_upwards_and_downwards_eV": {"r²SCAN+rVV10": [1.021, 1.513], "r²SCAN": [1.046, 1.529], "PBEsol": [0.931, 1.352], "LDA": [0.951, 1.388], "HSE06": [1.037, 1.546]}}], "in_r²SCAN+rVV10": {"lattice_Å": {"a": 3.33, "c": 5.092}, "shift_between_the_domains_as_a_share_of_the_pure_host's": 0.908, "wall's_area_in_the_cell_Å2": 117.5, "pure_host's_wall_energy_mJ_per_m2": 299, "bonds_and_charges": {"about": "An ion's neighbours are the counter-ions within 1.27 times the mean of its three shortest bonds.", "in_a_single_domain": {"Al": {"ions_by_number_of_neighbours": {"4": 80}, "shortest_mean_longest_bond_Å": [1.835, 1.926, 2.086], "least_and_most_Bader_charge": [2.47, 2.5]}, "N": {"least_and_most_Bader_charge": [-2.5, -1.82]}, "Yb": {"ions_by_number_of_neighbours": {"4": 34, "5": 6}, "shortest_mean_longest_bond_Å": [2.088, 2.197, 2.698], "least_and_most_Bader_charge": [1.87, 1.94]}}, "within_2.9_Å_of_the_walls": {"Al": {"ions_by_number_of_neighbours": {"4": 43}, "shortest_mean_longest_bond_Å": [1.827, 1.92, 2.083], "least_and_most_Bader_charge": [2.47, 2.5]}, "N": {"least_and_most_Bader_charge": [-2.5, -1.99]}, "Yb": {"ions_by_number_of_neighbours": {"4": 13, "5": 8}, "shortest_mean_longest_bond_Å": [2.097, 2.224, 2.783], "least_and_most_Bader_charge": [1.88, 1.95]}}}}, "gap_on_the_k-mesh,_which_misses_Γ,_in_a_single_domain_and_with_the_walls_eV": {"r²SCAN+rVV10": [3.66, 3.58], "HSE06": [4.45, 4.37]}, "structure_in_r²SCAN+rVV10": {"about": "The atoms within 2.9 Å of the plane where the domains were joined, in Å.", "cell": [[10.184, 0.0, 0.0], [0.0, 11.534, 0.0], [-0.062, 2.739, 24.977]], "atoms": ["Al -0.200 4.792 -2.444", "Al 2.191 6.616 -2.457", "N 0.306 6.641 -2.527", "N 2.601 4.692 -2.477", "Yb -0.186 10.572 -2.671", "Al 2.232 1.009 -2.475", "N 0.371 1.179 -2.505", "N 2.586 10.631 -2.434", "Yb 4.818 4.856 -2.419", "Al 7.472 6.637 -2.328", "N 5.621 6.872 -2.101", "N 8.069 4.889 -2.328", "Yb 4.872 10.545 -2.471", "Al 7.406 0.929 -2.702", "N 5.532 0.984 -2.781", "N 7.763 10.588 -2.671", "Al -0.270 2.072 -0.964", "Al 2.175 3.763 -0.841", "N 0.276 3.864 -0.835", "N 2.777 1.949 -0.880", "Al -0.145 7.457 -0.852", "Al 2.157 9.498 -0.928", "N 0.208 9.295 -0.965", "N 2.730 7.623 -0.903", "Yb 4.994 1.936 -0.945", "Al 7.518 3.884 -0.847", "N 5.620 3.925 -0.706", "N 7.940 2.062 -1.236", "Al 4.694 7.732 -0.715", "Yb 7.513 9.323 -0.913", "N 5.325 9.462 -0.604", "N 8.186 7.304 -0.785", "Yb 0.115 10.577 0.791", "Al 2.882 0.875 0.731", "N -0.154 1.267 0.793", "N 2.309 10.633 0.585", "Al 0.385 4.705 0.909", "Al 2.778 6.637 0.812", "N -0.016 6.545 0.892", "N 2.372 4.714 0.861", "Al 5.612 10.487 0.902", "Yb 7.852 1.167 0.795", "N 4.897 0.654 0.818", "N 7.595 10.592 0.823", "Yb 5.590 5.005 1.117", "Al 8.277 6.429 0.833", "N 4.642 6.949 0.953", "N 7.825 4.581 0.927", "Al 0.428 7.509 2.478", "Yb 3.013 9.600 2.352", "N -0.195 9.272 2.495", "N 2.259 7.576 2.333", "Al 0.451 1.981 2.470", "Al 2.861 3.737 2.495", "N -0.097 3.807 2.549", "N 2.453 1.827 2.408", "Al 5.515 7.610 2.439", "Yb 7.803 9.417 2.575", "N 5.332 9.573 2.612", "N 7.353 7.286 2.207", "Yb 5.286 1.846 2.617", "Al 8.174 3.707 2.607", "N 4.703 3.888 2.729", "N 7.452 1.979 2.752"]}, "notes_on_the_results": {"doubts": ["Band 1 didn't fully converge, and the largest force at its top is 0.01 eV/Å."]}, "run_times": ["r²SCAN+rVV10 relaxation of the unit cell, with starts or steps proposed by the learned potential PET-MAD, and its Berry phases (4 atoms): 26 s on 8 vCPUs (AMD EPYC).", "r²SCAN+rVV10 relaxations and elastic bands of a clean wall in the DFT code, with starts or steps proposed by the learned potential PET-MAD (60 atoms): 322 s on 8 vCPUs (AMD EPYC).", "r²SCAN+rVV10 single points, with a search for lower electronic states (60 atoms): 61 s on 8 vCPUs (AMD EPYC).", "r²SCAN+rVV10 relaxations of the alloy's two single domains, in the DFT code, with starts or steps proposed by the learned potential PET-MAD (240 atoms): 669 s on 16 vCPUs (Intel Xeon Platinum 8488C).", "r²SCAN+rVV10 relaxations of the alloy with the wall at one place, in the DFT code, with starts or steps proposed by the learned potential PET-MAD, 5 runs (240 atoms): 310 to 741 s each on 16 vCPUs (AMD EPYC, Intel Xeon).", "r²SCAN+rVV10 elastic bands of one step of the wall, in the DFT code, with starts or steps proposed by the learned potential PET-MAD, 3 runs (240 atoms): 1,864 to 6,468 s each on 16 vCPUs (AMD EPYC, Intel Xeon).", "r²SCAN+rVV10 single points, with a search for lower electronic states (240 atoms): 2,726 s on 16 vCPUs (Intel Xeon).", "r²SCAN relaxation of the unit cell, with starts or steps proposed by the learned potential PET-MAD, and its Berry phases (4 atoms): 22 s on 8 vCPUs (AMD EPYC).", "r²SCAN single points, with a search for lower electronic states (240 atoms): 4,450 s on 16 vCPUs (Intel Xeon).", "PBEsol relaxation of the unit cell, with starts or steps proposed by the learned potential PET-MAD, and its Berry phases (4 atoms): 20 s on 8 vCPUs (AMD EPYC).", "PBEsol single points, with a search for lower electronic states (240 atoms): 1,115 s on 16 vCPUs (AMD EPYC).", "LDA relaxation of the unit cell, with starts or steps proposed by the learned potential PET-MAD, and its Berry phases (4 atoms): 17 s on 8 vCPUs (AMD EPYC).", "LDA single points, with a search for lower electronic states (240 atoms): 2,312 s on 16 vCPUs (Intel Xeon).", "HSE06 relaxation of the unit cell, with starts or steps proposed by the learned potential PET-MAD (4 atoms): 19 s on 8 vCPUs (AMD EPYC).", "HSE06 single points, with a search for lower electronic states (240 atoms): 8,785 s on 16 vCPUs (AMD EPYC)."]}